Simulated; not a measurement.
{"formula": "CaAuIn4", "space_group": "Pmma", "property": "Bader charges", "method": {"name": "r²SCAN, with Bader's analysis of the density", "program": "our DFT code", "known_error": "In our tests on over 100 crystals, our DFT code's and VASP's mean charges of an element differed by 0.01 e in the median, and by about 0.3 e at most, in perchlorates, where our DFT code's match a calculation with all the electrons."}, "notes": ["Sites are numbered by element in the order of the structure's list, and are given only where an element's atoms differ by 0.05 e or more.", "A Bader charge is not an oxidation state: in a salt it's usually smaller, and in an alloy it also counts how the atoms share the space.", "Our own script averages the atoms' charges, and gives any maximum of the density on a bond between two like atoms of a non-metal or metalloid to those atoms.", "Electrons between the atoms, as in an electride, count as an atom's unless the density has a maximum there.", "The values leave out spin–orbit coupling."], "values": {"mean_charges_e": {"Ca": 1.39, "Au": -1.12, "In": -0.07}, "charges_of_unlike_sites_e": {"In1": 0.09, "In2": -0.22, "In3": -0.07}, "mean_basin_volumes_Å3": {"Ca": 15.6, "Au": 28.1, "In": 26.8}}, "structure": {"cell": {"a": 7.867, "b": 4.622, "c": 8.299}, "sites": [["Ca", "2e", 0.25, 0, 0.3748], ["Au", "2e", 0.25, 0, 0.7342], ["In", "2a", 0, 0, 0], ["In", "2f", 0.25, 0.5, 0.0805], ["In", "4j", 0.0547, 0.5, 0.6754]], "relaxed_in": "r²SCAN", "starting_structure": "a calculated one from the Alexandria database"}, "ground_state": {"method": "r²SCAN", "program": "our DFT code", "energy_above_hull_meV_per_atom": 94, "magnetic_order": "none"}, "notes_on_the_results": {"notes": ["The remaining notes are on the crystal's structure and ground state.", "Another structure of this formula, one from Alexandria in space group P2_1/m, lies 74 meV per atom below the crystal."]}, "run_times": {"this_property": ["Our DFT code, r²SCAN single point with Bader charges (12 atoms, 300 k-points): 17 s on 16 vCPUs (Intel Xeon)."]}}